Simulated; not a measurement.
{"material": "amorphous Al₆₃Sr₂₁K₁₆ oxide", "nominal_atomic_percent": {"Al": 28.19, "K": 7.16, "O": 55.26, "Sr": 9.4}, "how_its_cells_were_made": "The learned potential PET-MAD-S 1.6 cooled 6 melts of about 101 atoms (starting temperature 3600 to 3900 K) at 79 to 87 K/ps, with its pressure corrected to DFT's, to 45% of their starting temperature, and then to 300 K in a few ps. VASP, in r²SCAN+rVV10 without spin, then relaxed each glass's atoms and volume at 0 K. Springs kept the hot anions from pairing. So fast a quench leaves more disorder than a real glass has, and the composition may really crystallise or unmix.", "cell": "Number 6 of 6. One cell's values scatter about the glass's.", "atoms_in_the_cell": {"Al": 29, "K": 7, "O": 57, "Sr": 10}, "structure": {"method": "A learned potential's quench, last relaxed in r²SCAN+rVV10 by our DFT code.", "cubic_cell_side_angstrom": 11.501, "positions_angstrom": {"Al": [[11.17, 8.27, 3.81], [4.76, 9.24, 10.4], [5.62, 0.99, 10.28], [10.38, 11.16, 1.93], [9.58, 9.45, 5.67], [10.81, 2.89, 1.73], [6.9, 5.31, 1.93], [1.24, 1.59, 0.69], [6.45, 6.62, 11.0], [3.58, 4.88, 6.18], [2.31, 8.44, 10.91], [9.89, 4.61, 8.24], [5.77, 1.16, 4.56], [0.05, 10.63, 10.82], [1.58, 5.77, 9.53], [7.95, 10.68, 3.47], [7.95, 7.58, 3.87], [3.35, 8.12, 7.83], [4.04, 5.27, 9.0], [2.0, 7.36, 5.3], [0.61, 4.88, 6.79], [1.27, 10.17, 5.91], [4.39, 0.85, 1.84], [8.97, 4.6, 11.36], [3.88, 10.63, 4.44], [4.57, 3.78, 3.36], [5.01, 7.74, 5.5], [10.69, 10.91, 7.91], [9.95, 5.45, 2.6]], "K": [[7.15, 4.67, 5.52], [1.93, 2.17, 4.07], [2.65, 11.46, 9.18], [0.71, 2.34, 8.52], [7.48, 7.66, 8.11], [9.73, 1.97, 5.35], [11.17, 7.84, 7.87]], "O": [[4.06, 10.86, 2.66], [8.97, 0.32, 2.64], [4.55, 2.16, 9.5], [4.78, 1.98, 3.2], [6.7, 1.94, 5.82], [4.96, 8.16, 7.19], [10.17, 5.4, 0.86], [0.83, 3.28, 0.9], [6.53, 7.25, 4.8], [10.07, 10.7, 0.26], [8.47, 10.65, 5.12], [4.21, 3.74, 5.05], [2.87, 1.3, 1.11], [9.45, 9.69, 7.37], [3.39, 4.4, 2.28], [6.14, 8.22, 10.38], [9.42, 7.95, 4.75], [2.7, 4.48, 9.87], [4.75, 4.66, 7.52], [2.17, 8.7, 6.58], [7.16, 1.36, 9.52], [5.55, 1.27, 0.57], [2.15, 10.88, 4.61], [4.58, 0.29, 5.52], [7.32, 4.25, 0.58], [0.72, 11.3, 7.08], [3.76, 8.79, 0.36], [10.9, 6.88, 2.76], [1.5, 7.99, 3.77], [11.27, 10.01, 9.27], [3.21, 8.91, 9.4], [7.79, 9.01, 2.79], [10.51, 3.88, 3.16], [0.66, 0.8, 10.74], [1.17, 9.55, 0.06], [6.49, 0.1, 3.41], [2.84, 6.51, 8.39], [11.31, 9.38, 5.32], [5.09, 10.86, 9.99], [0.74, 6.33, 5.87], [3.59, 6.53, 5.47], [10.72, 3.82, 6.88], [0.02, 1.09, 1.98], [5.34, 5.48, 10.13], [1.51, 6.88, 10.88], [8.19, 6.28, 10.76], [6.08, 6.65, 1.23], [2.13, 4.03, 6.72], [4.37, 8.97, 4.46], [8.28, 6.07, 2.89], [8.41, 5.29, 7.7], [10.92, 9.64, 2.64], [9.78, 0.86, 8.02], [6.23, 4.21, 3.07], [9.43, 3.84, 9.77], [9.42, 2.78, 0.74], [0.15, 5.41, 8.57]], "Sr": [[7.4, 2.13, 1.93], [7.6, 0.12, 7.36], [1.9, 9.9, 2.3], [4.07, 3.49, 0.09], [6.95, 3.9, 9.07], [5.38, 8.76, 2.2], [4.45, 2.21, 7.09], [9.39, 1.35, 10.33], [9.6, 7.98, 0.76], [1.39, 5.59, 1.64]]}}, "density": {"method": "The volume that VASP's r²SCAN+rVV10 gave after the learned potential's quench.", "known_error": "It was 4% from the measured density (root mean square) in 45 oxide glasses and dense films.", "g_per_cm3": 3.1}, "thermal_conductivity": {"method": "Calculated by the harmonic theory of Allen and Feldman, in r²SCAN+rVV10 without spin, by our plane-wave PAW DFT code. That relaxed the cell's atoms again at its volume, to 0.003 eV/Å, and found its force constants by perturbation theory, at 500 eV and Γ. They were interpolated to 4×4×4 wavevectors, with the long-ranged forces of the Born charges. A mode's diffusivity sums its couplings to the others by the heat flux, and we gave that sum's delta function a Gaussian's standard deviation of 1.1 meV, which is four spacings of the lower half of the modes. The modes have Bose–Einstein statistics, and the structure is frozen at every temperature. Anharmonicity, the long free paths of sound waves, any electrons' heat and a film's interfaces are left out.", "known_error": "It usually reads low, and it failed its check on films. For about 55 bulk oxide glasses at room temperature, it gave a median 0.8 of the measured value, and 0.65 to 1.1 for eight in ten. About a quarter of those were measured as diffusivities, which we multiplied by our own heat capacities. For 19 oxide and nitride films the median was 0.8 too, but that range was 0.5 to 1.6, and it predicted the changes between one laboratory's films no better than assuming none. In–Zn and In–Ga–Zn oxides read 0.45 to 0.75, and no oxide of Hf or Zr could be checked. Other temperatures are nearly unchecked, and the cold values can be much lower still, as Si₃N₄'s was at 100 K.", "at_300_k_w_per_m_k": 0.764, "along_x_y_and_z_at_300_k_w_per_m_k": [0.805, 0.763, 0.725], "by_temperature_w_per_m_k": {"100 K": 0.399, "150 K": 0.544, "200 K": 0.644, "250 K": 0.714, "300 K": 0.764, "400 K": 0.829, "500 K": 0.866, "600 K": 0.889}}, "dielectric_response": {"method": "Perturbation theory in r²SCAN+rVV10 by our DFT code, on a shifted 2×2×2 mesh, with the ions' part from the harmonic modes at Γ. One soft mode can dominate that part in a cell.", "known_error": "These weren't themselves checked against measurements. In 356 oxide cells both constants were a median 2% above those of a method in VASP, whose static constant erred by about 25% against measured oxides. That one was 1.6 to 1.8 times too high for five of nine films with much La or Zr, and only 0.4 to 0.6 of the four highest measured constants, those of Nb₂O₅, SrTa₂O₆, LaLuO₃ and a bismuth borate.", "electronic_dielectric_constant": 2.64, "static_dielectric_constant": 9.54, "mean_born_charges_e": {"Al": 2.46, "K": 1.18, "O": -1.82, "Sr": 2.38}}, "run_times": ["r²SCAN+rVV10 relaxation, perturbation theory with a field and Allen–Feldman sums in our DFT code (103 atoms): 511 s on 16 vCPUs (AMD EPYC)."]}